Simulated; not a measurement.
{"formula": "Y3Fe5O12", "space_group": "Ia-3d", "property": "sound speeds, the Debye temperature, and rough estimates of the thermal conductivity", "method": {"name": "Christoffel's equation for sound, starting from the crystal as relaxed in r²SCAN", "program": "dft", "run_in": "r²SCAN", "by_quantity": ["Debye temperature, longitudinal speed of sound, transverse speed of sound: r²SCAN, from the elastic constants"], "in_general": "The elastic constants, from strained cells in the ground state's own method, give the speeds and the Debye temperature. Cahill's model gives the conductivity of a glass, and Slack's formula a rough one for the crystal, with no scattering calculated and the anharmonicity guessed from Poisson's ratio. In our test on 51 measured crystals, with r²SCAN's elastic constants, Slack's was typically off by a factor of 2.6, either way. The ground state's own program gives the stresses. Our own scripts fit the elastic constants to them, and apply the published formulas."}, "structure": {"cell": {"a": 12.353}, "sites": [["Y", "24c", 0.125, 0, 0.25], ["Fe", "16a", 0, 0, 0], ["Fe", "24d", 0.375, 0, 0.25], ["O", "96h", 0.0273, 0.0566, 0.6505]], "relaxed_in": "r²SCAN", "starting_structure": "a measured one from the Crystallography Open Database"}, "values": {"longitudinal_sound_speed_of_a_polycrystal_in_km/s": 7.14, "shear_sound_speed_of_a_polycrystal_in_km/s": 3.8, "Debye_mean_of_the_sound_speeds_in_km/s": 4.25, "highest_sound_speed_in_any_direction_in_km/s": 7.16, "lowest_sound_speed_in_any_direction_in_km/s": 3.79, "acoustic_impedance_of_a_polycrystal_in_MRayl": 37.2, "Debye_temperature_from_the_elastic_constants_in_K": 556, "least_lattice_thermal_conductivity_at_300_K_by_Cahill's_model_in_W/(m_K)": 1.27, "lattice_thermal_conductivity_at_300_K_by_Slack's_formula_in_W/(m_K)": 2.5}, "notes_on_the_results": {"notes": ["Sound, from the elastic constants by the DFT code's r²SCAN: in a polycrystal 7.14 km/s lengthwise and 3.80 in shear, from a bulk modulus of 165 GPa, a shear modulus of 75.3 GPa and a density of 5.20 g/cm³. Its acoustic impedance is 37.2 MRayl.", "The three waves' speeds in km/s are 7.16, 3.79 and 3.79 along a. Over all directions they range from 3.79 to 7.16.", "Debye temperature: 556 K, from a mean speed of 4.25 km/s, which is over the single crystal's directions and weights the slowest waves most.", "Cahill's model gives 1.27 W/(m K) at 300 K for the conductivity that its lattice would have as a glass, which is roughly the least that it could have.", "Slack's formula gives 2.5 W/(m K) at 300 K, for 80 atoms in the primitive cell and a Grüneisen parameter of 1.79, which is only guessed from Poisson's ratio, 0.30. No scattering of phonons was calculated."]}, "run_times": {"this_calculation": ["r²SCAN relaxation in a fixed cell for the elastic constants, 3 runs (80 atoms, 3×3×3 k-mesh, spin-polarised): from 96 s (1 step) to 8.6 min (7 steps) on 16 vCPUs, summing to 18 min."]}}